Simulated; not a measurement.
{"formula": "LaNiBi", "space_group": "F-43m", "property": "refractive index and optical absorption", "method": {"name": "r²SCAN with spin–orbit coupling, by independent particles, with the shift that would give HSE06's gap without the coupling, and without excitons, local fields or phonons", "program": "dft", "known_error": "In our tests it missed 15 measured gaps of compounds of Tl, Pb or Bi by 0.4 eV on average, mostly too low, and eight refractive indices were 4% too high."}, "notes": ["Each transition is smeared by 0.1 eV, which limits how well an onset is placed.", "r²SCAN misplaces the f levels of La, so the transitions from or to them are unreliable.", "The onsets share the error of HSE06's gap. In our tests on eight compounds of Cr, Fe, Co or Ni without moments, HSE06's gap was always wider than the measured one, by 0.5 to 2.3 eV, about as much as it lay above plain r²SCAN's.", "The remaining notes are on the crystal's structure and ground state.", "Without spin–orbit coupling, the gap in r²SCAN of a compound of Pb, Bi or Po can be far wider than the real one, as it is in PbTe and Bi₂Te₃.", "With spin–orbit coupling a gap in r²SCAN is usually too narrow, so it needn't be nearer the real one than the gap without."], "caution": "Some of these results are doubtful; see the notes after them.", "structure": {"cell": {"a": 6.705}, "sites": [["La", "4a", 0, 0, 0], ["Ni", "4c", 0.25, 0.25, 0.25], ["Bi", "4b", 0.5, 0.5, 0.5]], "relaxed_in": "r²SCAN", "starting_structure": "a calculated one from the Open Quantum Materials Database"}, "values": {"refractive_index_at_long_wavelengths": 4.24, "electronic_permittivity": 18.0, "refractive_index_at_589_nm": 4.47, "abbe_number": null, "onset_of_direct_absorption_at_1_per_μm_eV": 1.25, "onset_above_band_gap_eV": 0.8, "onset_of_direct_absorption_at_10_per_μm_eV": 1.42, "direct_absorption_at_589_nm_per_μm": 54, "efficiency_of_an_ideal_solar_cell_0.5_μm_thick_by_direct_absorption_percent": 6.1}, "ground_state": {"method": "r²SCAN", "program": "dft", "energy_above_hull_meV_per_atom": 115, "magnetic_order": "none"}, "notes_on_the_results": {"notes": ["Every transition is moved up by 0.49 eV, which without the coupling would make the least direct gap 1.38 eV, as in HSE06. The coupling narrows r²SCAN's least direct gap by 0.13 eV, to 0.76 eV, which the shift makes 1.25 eV. It narrows r²SCAN's band gap by 0.11 eV, and the same change turns the 0.55 eV in HSE06 into 0.44 eV.", "Up to 8 eV, the mean ε₂, smoothed, has peaks of 22 at 2.1 eV and 17 at 4.6 eV.", "Light of 589 nm lies above the direct gap, so the index there is the real part of a complex one, which we haven't tested and which can change fast with the wavelength. The index doesn't rise from 656 nm to 486, where it is 4.96 and 3.57, so it has no Abbe number.", "Sunlight (AM1.5G) offers 66.8 mA/cm² above the band gap of 0.44 eV, of which a film 500 nm thick on a mirror, with no reflection at its front, absorbs 37.6 by direct transitions. With only the radiative loss of a perfect absorber with that gap, a film's efficiency would be 6.1%. With so indirect a gap a real film also absorbs with a phonon's help, as silicon does, and could be far more efficient.", "Without the coupling, by the same functional and shift, absorption would reach 1 per μm at 1.40 eV, which is 0.85 eV above its band gap of 0.55 eV; at 589 nm the absorption would be 60 per μm and the index 4.59; a film's efficiency would be 8.2%.", "The remaining notes are on the crystal's structure and ground state.", "Learned potentials relaxed some other structures of this formula and put them higher, and DFT didn't calculate them, so one may still be lower."]}, "run_times": {"this_property": ["r²SCAN single point (3 atoms, 5×5×5 k-mesh): 5 s on 4 vCPUs (AMD EPYC).", "HSE06 single point with band energies (3 atoms, 6×6×6 k-mesh, bands at 4 k-points): 19 s on 16 vCPUs (AMD EPYC).", "r²SCAN+SOC single point with band energies (3 atoms, 6×6×6 k-mesh, with a search for the band edges over many further k-points): 17 s on 4 vCPUs (AMD EPYC).", "r²SCAN+SOC ground state and band symmetries (3 atoms, 6×6×6 k-mesh): 8 s on 16 vCPUs (AMD EPYC).", "r²SCAN+SOC single point with independent-particle optics (3 atoms, 7×7×7 k-mesh, 35×35×35 k-mesh for the optics, 64 empty bands): 5.7 min on 16 vCPUs (AMD EPYC).", "r²SCAN single point with independent-particle optics (3 atoms, 7×7×7 k-mesh, 35×35×35 k-mesh for the optics, 32 empty bands): 62 s on 16 vCPUs (AMD EPYC).", "r²SCAN single point with independent-particle optics (3 atoms, 432 k-points, 32 empty bands): 23 s on 4 vCPUs (AMD EPYC).", "Together these used 2.0 vCPU-hours."]}}